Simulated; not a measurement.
{"formula": "HfZn", "space_group": "Pm-3m", "property": "plasma frequency and Fermi velocity", "method": {"name": "r²SCAN", "program": "The DFT code and BoltzTraP2 26.3.1", "known_error": "In our tests on 28 metals, its plasma frequencies missed the measured ones by 13% in the median and were mostly too high, most of all in the magnets Fe and FeSn, at 1.7 and 2.6 times the measured."}, "notes": ["BoltzTraP2 interpolated the bands from 3311 irreducible k-points. The sums over the Fermi surface are at 300 K, without spin–orbit coupling. The plasma frequency is Drude's, unscreened. All electrons are taken to have one mean free path λ, which isn't calculated. Correlations that make electrons heavier are left out."], "values": {"plasma_frequency_eV": 2.8, "rms_fermi_velocity_1e5_m_per_s": 4.77, "resistivity_times_mean_free_path_1e-16_ohm_m2": 31.2}, "structure": {"cell": {"a": 3.279}, "sites": [["Hf", "1a", 0, 0, 0], ["Zn", "1b", 0.5, 0.5, 0.5]], "relaxed_in": "r²SCAN", "starting_structure": "a calculated one from the Open Quantum Materials Database"}, "ground_state": {"method": "r²SCAN", "program": "dft", "energy_above_hull_meV_per_atom": 11, "magnetic_order": "none"}, "notes_on_the_results": {"notes": ["On their own k-mesh, these sums have 0.23 states per eV and atom at the Fermi level.", "The remaining notes are on the crystal's structure and ground state.", "The crystal's relaxation began in space group P4/mmm with 2 atoms in the primitive cell, and ended within 0.03 Å of the higher symmetry of space group Pm-3m."]}, "run_times": {"this_property": ["r²SCAN single point with band energies, 9 runs (2 atoms, 1,372 k-points): from 4 s (bands at 85 k-points) to 15 s (bands at 3,311 k-points) on 4 vCPUs, summing to 59 s.", "BoltzTraP2, band interpolation and Boltzmann transport, 4 runs (2 atoms, 2 bands): from 3 s (85 irreducible k-points) to 18 s (1,240 irreducible k-points) on 4 vCPUs (AMD EPYC), summing to 30 s.", "BoltzTraP2, band interpolation and Boltzmann transport (2 atoms, 2 bands, 3,311 irreducible k-points): 1.9 min on 32 vCPUs (Intel Xeon).", "Together these used 66 vCPU-minutes."]}}